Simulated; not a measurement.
{"formula": "BaCu2As2", "space_group": "I4/mmm", "property": "phonon spectrum", "method": {"name": "harmonic phonons by finite displacements in r²SCAN", "program": "The DFT code for the forces and phonopy 4.13 for the interpolation, with our own scripts for the force constants and sums", "known_error": "In our tests on crystals that r²SCAN makes metals without moments, the entropy at 298 K was typically 2% from the measured one and at worst 13% too low (13 crystals), the highest optical frequency at Γ, without any longitudinal shift, typically 4% and at worst 14% (14), and the zone's boundary wasn't tested."}, "notes": ["The force constants are from frozen waves at 10 distinct wavevectors, on a superlattice that is at least 11 Å across. The softest waves were calculated again with more k-points.", "The electrons are smeared by 0.15 eV, which weakens any anomaly that comes from the Fermi surface.", "The sums over the modes are given whether or not the crystal survives to each temperature, and leave out anharmonicity, thermal expansion and the electrons' part.", "The k-points can move a metal's low modes far: in our tests a denser mesh raised one by half in one metal, and made a large imaginary one real in another.", "An instability that the Fermi surface causes between the calculated wavevectors could be missed, as could a weak one to a uniform strain.", "The Debye temperature is that of a Debye spectrum with the same mean frequency, and can lie far from the usual one, which rests on the sound waves.", "The dispersion's lines are in the reciprocal axes of the conventional cell, and run from Γ up to the wave that doubles the primitive cell. A point with * is interpolated, which is least sure for the lowest branches, and can make a real mode imaginary.", "Wavevectors q are in the reciprocal axes of the conventional cell."], "caution": "The crystal's structure or ground state is in some doubt; see the notes after the results.", "values": {"has_imaginary_modes": false, "highest_frequency_cm-1": 199, "optical_frequencies_at_gamma_cm-1": [26, 26, 95, 95, 101, 131, 170, 181, 184, 184, 195, 195], "frequencies_at_zone_boundary_cm-1": {"q = (0, 0, 1)": [30, 30, 48, 57, 57, 80, 80, 82, 128, 161, 176, 186, 186, 197, 197], "q = (1/2, 0, 1/2)": [46, 52, 54, 77, 77, 79, 114, 115, 121, 174, 179, 185, 185, 191, 191], "q = (1/2, 1/2, 0)": [56, 77, 80, 80, 86, 92, 99, 132, 132, 169, 172, 174, 176, 184, 184]}, "dispersion_cm-1": {"(ζ, 0, 0)": {"ζ = 0": [0, 0, 0, 26, 26, 95, 95, 101, 131, 170, 181, 184, 184, 195, 195], "ζ = 1/4*": [27, 35, 50, 77, 83, 88, 92, 92, 127, 168, 177, 183, 185, 195, 195], "ζ = 1/2": [48, 53, 56, 67, 79, 83, 114, 115, 119, 173, 177, 184, 186, 191, 191], "ζ = 3/4*": [30, 31, 57, 58, 80, 82, 95, 104, 125, 157, 172, 185, 187, 197, 197], "ζ = 1": [30, 30, 48, 57, 57, 80, 80, 82, 128, 161, 176, 186, 186, 197, 197]}, "(ζ, ζ, 0)": {"ζ = 0": [0, 0, 0, 26, 26, 95, 95, 101, 131, 170, 181, 184, 184, 195, 195], "ζ = 1/8*": [32, 38, 43, 53, 54, 89, 96, 98, 129, 166, 178, 181, 187, 193, 197], "ζ = 1/4": [56, 61, 68, 75, 88, 91, 94, 100, 127, 160, 172, 178, 187, 190, 198], "ζ = 3/8*": [58, 71, 73, 86, 87, 93, 102, 119, 129, 163, 169, 177, 181, 185, 192], "ζ = 1/2": [56, 77, 80, 80, 86, 92, 99, 132, 132, 169, 172, 174, 176, 184, 184]}, "(0, 0, ζ)": {"ζ = 0": [0, 0, 0, 26, 26, 95, 95, 101, 131, 170, 181, 184, 184, 195, 195], "ζ = 1/4*": [17, 17, 21, 29, 29, 94, 94, 98, 130, 167, 180, 184, 184, 196, 196], "ζ = 1/2": [28, 28, 38, 38, 39, 90, 90, 90, 129, 162, 179, 185, 185, 197, 197], "ζ = 3/4*": [30, 30, 47, 51, 51, 84, 84, 84, 128, 161, 177, 186, 186, 197, 197], "ζ = 1": [30, 30, 48, 57, 57, 80, 80, 82, 128, 161, 176, 186, 186, 197, 197]}}, "density_of_states": {"bin_width_cm-1": 10, "percent_of_modes": [0, 0, 1, 3, 4, 8, 5, 6, 10, 7, 4, 4, 6, 1, 0, 2, 6, 8, 14, 10]}, "mean_frequency_cm-1": 121, "mean_frequency_by_element_cm-1": {"Ba": 86, "Cu": 121, "As": 140}, "debye_temperature_of_the_mean_frequency_K": 233, "widest_gap_cm-1": 18, "branch_groups": [{"branches": 9, "range_cm-1": [0, 133], "kinetic_energy_percent": {"Cu": 43, "Ba": 33, "As": 24}}, {"branches": 6, "range_cm-1": [151, 199], "kinetic_energy_percent": {"As": 64, "Cu": 35}}], "zero_point_energy_meV_per_atom": 22.6, "vibrational_free_energy_meV_per_atom": {"50 K": 21, "100 K": 15, "200 K": -11, "298 K": -49, "600 K": -209, "1000 K": -481}, "vibrational_entropy_J_per_K_mol_atoms": {"50 K": 6.7, "100 K": 17.3, "200 K": 32.2, "298 K": 41.6, "600 K": 58.8, "1000 K": 71.4}, "isochoric_heat_capacity_J_per_K_mol_atoms": {"50 K": 11.1, "100 K": 19.1, "200 K": 23.2, "298 K": 24.1, "600 K": 24.7, "1000 K": 24.9}, "isochoric_specific_heat_at_298_K_J_per_g_K": 0.291, "mean_on_site_force_constant_N_per_m": {"Ba": 64, "Cu": 65, "As": 100}, "rms_displacement_along_one_axis_at_298_K_Å": {"Ba": 0.1, "Cu": 0.133, "As": 0.115}, "rms_displacement_along_one_axis_at_0_K_Å": {"Ba": 0.04, "Cu": 0.053, "As": 0.046}, "rms_displacement_by_axis_at_298_K_Å": {"Ba": {"c": 0.108, "perpendicular to c": 0.097}, "Cu": {"c": 0.119, "perpendicular to c": 0.14}, "As": {"c": 0.126, "perpendicular to c": 0.11}}}, "structure": {"cell": {"a": 4.187, "c": 11.873}, "sites": [["Ba", "2a", 0, 0, 0], ["Cu", "4d", 0, 0.5, 0.25], ["As", "4e", 0, 0, 0.3571]], "relaxed_in": "r²SCAN", "starting_structure": "a calculated one from the Materials Project"}, "ground_state": {"method": "r²SCAN", "program": "dft", "energy_above_hull_meV_per_atom": 8, "magnetic_order": "none"}, "notes_on_the_results": {"notes": ["The zone's boundary is listed only where a wave doubles the cell. The softest mode there has 53% of its kinetic energy on Cu and 40% on As, and moves the atoms mostly perpendicular to c. Cu moves furthest.", "The remaining notes are on the crystal's structure and ground state.", "Learned potentials relaxed some other structures of this formula and put them higher, and DFT didn't calculate them, so one may still be lower."]}, "run_times": {"this_property": ["r²SCAN single point, 2 runs (5 atoms): 18 s (1,152 k-points) and 26 s (2,048 k-points) on 4 vCPUs (AMD EPYC).", "r²SCAN single point, 37 runs: from 17 s (5 atoms, 1,152 k-points) to 97 s (20 atoms, 288 k-points) on 16 vCPUs, summing to 35 min.", "phonopy, phonon spectrum and thermal properties from given force constants (5 atoms): 2 s on 4 vCPUs (AMD EPYC).", "phonopy, phonon density of states from given force constants (5 atoms): 2 s on 4 vCPUs (AMD EPYC).", "phonopy, phonon dispersion from given force constants (5 atoms): 4 s on 4 vCPUs (AMD EPYC).", "Together these used 9.3 vCPU-hours."]}}